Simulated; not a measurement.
{"step": "Hf(NH2)Br2* → Hf(HBr)(NH)Br*", "face": "HfN(100)", "about": "Part of a network of reactions for the thermal atomic layer deposition of HfN on itself. The slab was cut from the crystal at rev-vdW-DF2's lattice (a = 4.529 Å), and is 6.9 Å thick, with its lowest 50% of atoms held and Hf and N outermost. In rev-vdW-DF2 it had the lowest surface energy of 6 endings with the film's own formula, of 6 low-index faces that aren't polar, each in its smallest cell. In rev-vdW-DF2's tests of this slab with Cl, CO and an adatom, a finer k-mesh than the energies' moved an energy of adsorption by up to 0.02 eV (1.1%), a wider cell (where the site was the same) by 0.01 eV (0.6%), and more held layers by 0.07 eV (3.0%), where the percentages are of those energies' mean size. Its low work function can bring the program's warning of density in the vacuum, but 7.5 Å more vacuum moved the energies of NH₃, NH₂ and Br by at most 0.001 eV (0.1% of their binding). Vibrations are taken on a rigid slab, so by the reduced mass the stretch of a bond to one of its N, other than H's, can be a quarter or more too low.", "method": "Plane-wave PAW DFT in our DFT code. rev-vdW-DF2 made the structures and vibrations, from starts that learned potentials proposed, and r²SCAN+rVV10, optB88-vdW and RPBE are single points on those structures. optB88-vdW is close kin to rev-vdW-DF2, so their agreement shows little, and RPBE has no dispersion, so it binds large fragments too weakly. A star marks what is adsorbed. Each fragment is alone in its cell on a clean face, where a film that grows is crowded and rough. Energies are electronic, with no zero-point energy unless they say so. The slab is Hf40N40, with its lowest 40 atoms held, in a cell of 1.03 nm² by 25 Å, with a dipole correction. Its k-mesh is 2×2 shifted for structures and 3×3 for energies, which are extrapolated from a Gaussian smearing of 0.2 eV. Each energy had a search for lower electronic states. rev-vdW-DF2's also tested for a magnet, and the other methods have spin only where it found one. Wavenumbers are with the slab held still, so by the reduced mass the stretch of a bond to one of its atoms is too low, by up to about half where that atom is much the lighter. Reactants and products are each at their lowest found, and apart, from runs that aren't among those timed here. Atoms count as bonded within 1.22 times the sum of their covalent radii plus 0.1 Å, and hollows of different stacking aren't told apart.", "search": "The learned potential PET-MAD began 36 scans and 80 guesses with the bonds half made, and refined the lowest, which it also tried at 24 other places. Another learned potential climbed from 32 copies of the lowest tops. DFT tried 1 of the lowest paths, and a lower one may exist. Moves between sites and conformers are taken to be faster than the step. One calculator jumped between all these structures, which is the likely cause of any warning on its trajectory's energy.", "known_errors": ["Against 15 barriers of small molecules on Ru, Rh, Ir and NiAl, derived from measurements (three are those of functionals that match molecular beams, one of them RPBE), the mean absolute error was 0.41 eV (46% of the mean size) in rev-vdW-DF2, 0.50 (55%) in r²SCAN+rVV10, 0.35 (39%) in optB88-vdW and 0.16 (18%) in RPBE. On average rev-vdW-DF2 put the 7 from the gas 0.56 eV (77%) too low, the 5 splittings on the surface 0.29 eV (31%) too low and the 3 recombinations 0.28 eV (22%) too high. In rev-vdW-DF2, 29 differences between them of over 0.2 eV (0.87 on average) were 58% off, and 86% had the right sign. So rev-vdW-DF2 missed our pass mark (0.2 eV and 25%, with differences under 50% off and 85% right in sign). RPBE met it. Trends between faces are barely tested. No measured case had a halogen, a precursor or a large ligand, or was on Mo or a silicide.", "In all 26 whole reactions that were checked against tabulated enthalpies (of metal halides, carbonyls and RuO₄), all four methods put the way from the gaseous precursor to the film too far uphill, by a mean 1.6 to 1.9 eV a molecule (47% to 57% of the mean size). Their spread doesn't show this error, and how it's shared among the steps is unknown.", "A random 162 steps were searched again on PET-MAD alone, about three times as hard and from another seed. In rev-vdW-DF2 its top was over 0.1 eV lower (about 14% of a typical barrier) in 24, and that much higher in 11. Only 10 of the lower ones were converged saddles that lead to the products, and those were at most 0.5 eV lower.", "As a test of the program alone, VASP made r²SCAN+rVV10 single points on the same structures for 1099 steps of smaller fragments without spin. Its barriers differed from our DFT code's by a mean 0.004 eV (0.6% of their mean size), and by at most 0.03."], "outcome": "On the lowest proposed path DFT couldn't converge this step's saddle, so the barrier is only an estimate, which may be too high or too low. The top is no stationary point: DFT relaxed it with its reacting coordinates held where PET-MAD's path was highest, and with springs on any other bond within the adsorbate that was about to part. Its distances from the slab were held too, as a first relaxation slid away from that point or was otherwise unsound. ", "reaction_energy_eV": {"rev-vdW-DF2": 2.23, "r²SCAN+rVV10": 2.43, "optB88-vdW": 2.23, "RPBE": 1.98, "range": "0.45 eV, 20% of their mean size (0.20 eV without RPBE)", "signs": "agree"}, "in_rev-vdW-DF2": {"apart": {"Hf(NH2)Br2*": "Hf to 4 Hf and 1 N; Br to 1 Hf (×2); N to 1 Hf", "Hf(HBr)(NH)Br*": "Hf to 4 Hf and 1 N; Br to 1 Hf; N to 1 Hf"}, "at_the_top": {"bonds_to_the_slab_Å": {"Hf1–N(s)": [2.1], "Hf1–Hf(s)": [3.06, 3.19, 3.19, 3.22], "Br3–Hf(s)": [2.81], "N4–Hf(s)": [2.12]}, "own_bonds_Å": {"Hf1–Br2": 3.06, "Hf1–Br3": 2.7, "Hf1–N4": 1.99, "N4–H5": 1.02, "Br2–H6": 1.44}, "bader_charge_e": -0.6, "bader_charges_e": {"Hf1": 1.27, "Br2": -0.15, "Br3": -0.72, "N4": -1.46, "H5": 0.34, "H6": 0.12}, "work_function_eV": {"clean": 2.87, "with_it": 3.1}, "d_band_centre_of_the_bonded_atoms_when_clean_eV": 1.44, "largest_move_of_a_slab_atom_Å": 0.24, "wavenumbers_cm-1": "303i 174i 28 40 45 60 79 84 114 144 167 184 428 452 588 628 2384 3431"}}, "run_times": ["a search for a fragment's poses with the learned potential PET-MAD (86 atoms): 499 s on 16 vCPUs (Intel Xeon).", "a search for a step's saddles with the learned potential PET-MAD (86 atoms): 3,045 s on 16 vCPUs (Intel Xeon).", "rev-vdW-DF2 search for a saddle and its ends in our DFT code, with the learned potential PET-MAD choosing the steps (86 atoms): 4,412 s on 16 vCPUs (AMD EPYC).", "rev-vdW-DF2 relaxation of a slab in our DFT code (80 atoms): 41 s on 16 vCPUs (AMD EPYC).", "rev-vdW-DF2 single point on a slab in our DFT code, with a search for lower electronic states, 3 runs (80 to 86 atoms): 50 to 668 s each on 16 vCPUs (AMD EPYC, Intel Xeon).", "r²SCAN+rVV10 single point on a slab in our DFT code, with a search for lower electronic states, 2 runs (80 to 86 atoms): 185 to 1,008 s each on 16 vCPUs (AMD EPYC, Intel Xeon).", "optB88-vdW single point on a slab in our DFT code, with a search for lower electronic states, 2 runs (80 to 86 atoms): 68 to 90 s each on 16 vCPUs (AMD EPYC).", "RPBE single point on a slab in our DFT code, with a search for lower electronic states, 2 runs (80 to 86 atoms): 60 to 173 s each on 16 vCPUs (AMD EPYC, Intel Xeon).", "searches for saddles and their ends with a learned potential, and not DFT (86 atoms): 55 s on one shared H100.", "rev-vdW-DF2 relaxation of a held top in our DFT code, with the learned potential PET-MAD choosing the steps (86 atoms): 71 s on 16 vCPUs (AMD EPYC).", "rev-vdW-DF2 force constants of an adsorbate by finite differences in our DFT code (86 atoms): 725 s on 16 vCPUs (AMD EPYC)."]}